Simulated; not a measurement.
{"formula": "Y2AuZn3", "space_group": "Fmmm", "property": "Mössbauer parameters", "of": {"nucleus": "197Au"}, "method": {"name": "r²SCAN", "program": "dft", "known_error": "Those of linear gold(I) were 11 to 38% too small, and those of square-planar gold(III) up to 1.9 mm/s off, most of all where the measured one is near zero."}, "notes": ["Spin–orbit coupling is left out, which can move the gradients at and beside Au. In our tests it moved some heavy elements' by next to nothing, and Bi's in Bi₂Se₃ by over half.", "The line was fitted to shifts from −1.47 to +2.45 mm/s, so one outside that range may be further off."], "structure": {"cell": {"a": 7.027, "b": 8.916, "c": 15.504}, "sites": [["Y", "8f", 0.25, 0.25, 0.25], ["Y", "8g", 0.2451, 0, 0], ["Au", "8i", 0, 0, 0.1671], ["Zn", "8i", 0, 0, 0.3368], ["Zn", "16m", 0, 0.2454, 0.4184]], "relaxed_in": "r²SCAN", "starting_structure": "a calculated one from the Alexandria database"}, "values": {"sites": {"Au": {"isomer_shift_mm_per_s": null, "quadrupole_splitting_mm_per_s": 4.25, "Vzz_1e21_V_per_m2": 40.0, "asymmetry": 0.06, "Vzz_axis": "along a"}}}, "ground_state": {"method": "r²SCAN", "program": "dft", "energy_above_hull_meV_per_atom": 13, "magnetic_order": "none"}, "notes_on_the_results": {"notes": ["The parameters are for atoms at rest. Velocities are for the γ ray of 77.3 keV. The splitting has the sign of eQVzz, for the ground level's tabulated quadrupole moment Q of +547 mb (Stone, IAEA, INDC(NDS)-0833, 2021).", "At Au the isomer shift comes out as +5.15 mm/s.", "By Löwdin's projections in the DFT code, Au's d orbitals hold 9.62 electrons, and dxy + dx²−y² − (dxz + dyz)/2 − dz² is −0.03, with z along the axis of Vzz. These counts move charge from anions to cations, so they compare only between sites with like neighbours, and to about 0.03 electron. A positive imbalance makes Vzz more positive, but uneven p orbitals, which aren't counted, often outweigh it.", "The isomer shift is against a source in Pt, from the density at the nucleus by a straight line that is fitted to the measured shifts of 12 sites. It misses those by nearly a fifth of their range, so the shift isn't given as a value."]}, "run_times": {"this_property": ["r²SCAN single point with electric field gradients (12 atoms, 768 k-points): 54 s on 4 vCPUs (Intel Xeon).", "r²SCAN single point with electric field gradients on a coarser k-mesh as a check (12 atoms, 384 k-points): 43 s on 4 vCPUs (Intel Xeon).", "r²SCAN single point (12 atoms, 384 k-points): 17 s on 16 vCPUs (AMD EPYC).", "Together these used 11 vCPU-minutes."]}}